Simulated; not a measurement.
{"formula": "Au6Ga", "space_group": "R-3", "property": "relaxed structure and formation energy", "method": {"name": "r²SCAN", "program": "dft", "known_error": "On alloys and other crystals with few anions or none in our tests, it missed measured formation enthalpies by 0.05 eV per atom and volumes by 1.5% on average. Its competing phases and elements may have used any of our builds. Put on one zero, their energies agreed within 0.13 meV per atom in nine of ten, but about one magnetic run in fifty ended in another state."}, "notes": ["A learned potential took the relaxation's first steps, and DFT finished it. No distortion of lower symmetry was looked for, except any that an order of spins or orbitals brings, so the crystal may be unstable against one.", "The values with spin–orbit coupling rest on a further run, with no atom moved. All the others leave it out.", "The hull is built from a list of measured and predicted phases of these elements, in the same method. Most of those were relaxed by a learned potential and then loosely by DFT, which in a few left the potential's cell as it was.", "In our tests the cohesive energies of 22 transition metals missed by 0.4 eV per atom on average, and a compound carries its elements' errors in proportion.", "The states at the Fermi level are averaged over about 0.1 eV.", "The formation energy is relative to fcc Au and α-Ga.", "Our list of phases has no other structure of this formula, so none was compared."], "caution": "Some of these results are doubtful; see the notes after them.", "structure": {"cell": {"a": 11.996, "c": 2.94}, "sites": [["Au", "18f", 0.0365, 0.2278, 0.7445], ["Ga", "3a", 0, 0, 0]], "relaxed_in": "r²SCAN", "before_relaxation": {"source": "a calculated one from the Alexandria database", "space_group": "R-3", "cell": {"a": 12.131, "c": 2.969}, "sites": [["Au", "18f", 0.0379, 0.2284, 0.7392], ["Ga", "3a", 0, 0, 0]]}}, "values": {"formation_energy_eV_per_atom": -0.011, "energy_above_hull_meV_per_atom": 56, "cohesive_energy_eV_per_atom": 3.35, "band_gap_eV": 0.0, "states_at_fermi_level_per_eV_per_atom": 0.29, "unenhanced_sommerfeld_coefficient_mJ_per_K2_per_mol_of_atoms": 0.69, "density_g_per_cm3": 17.02, "volume_Å3_per_atom": 17.45, "magnetic_order": "none", "formation_energy_with_spin_orbit_eV_per_atom": -0.011, "band_gap_with_spin_orbit_eV": 0.0, "states_at_fermi_level_with_spin_orbit_per_eV_per_atom": 0.3, "dimensions_of_bonding": 3, "is_polar": false, "nearest_neighbours_Å": {"Au–Ga": 2.65}, "neighbours": {"Au": "1 Ga at 2.65 Å and 11 Au at 2.83 to 3.30 Å", "Ga": "6 Au at 2.65 Å and 2 Ga at 2.94 Å"}, "lowest_mixture_of_other_formulas": [{"formula": "Au", "share_of_atoms": 0.643}, {"formula": "Au3Ga2", "space_group": "Pnma", "share_of_atoms": 0.357, "formation_energy_eV_per_atom": -0.187, "structure_is_from": "Alexandria"}], "energy_above_that_mixture_meV_per_atom": 56}, "notes_on_the_results": {"notes": ["In a separate calculation of its elastic constants at 0 K, a strain lowered the structure's energy, so it came out mechanically unstable. These values are for it undistorted.", "The relaxed crystal is itself among the listed phases, one from Alexandria.", "No lower state came from starting with parallel spins."]}, "run_times": {"relaxation_and_ground_state": ["The learned potential PET-MAD, first guess at the structure, which DFT may not use (7 atoms): 11 s on 4 vCPUs (Intel Xeon).", "r²SCAN single point, 5 runs (7 atoms): from 7 s (80 k-points, spin-polarised) to 28 s (875 k-points) on 4 vCPUs, summing to 79 s.", "r²SCAN relaxation (7 atoms, 270 k-points, 5 steps): 9 s on 16 vCPUs (AMD EPYC).", "r²SCAN single point with band energies (7 atoms, 448 k-points, bands at 382 k-points): 10 s on 16 vCPUs (AMD EPYC).", "r²SCAN single point with density of states (7 atoms, 160 k-points, 1,280-point k-mesh for the density of states): 9 s on 16 vCPUs (AMD EPYC).", "r²SCAN+SOC single point with density of states (7 atoms, 160 k-points, 1,280-point k-mesh for the density of states): 21 s on 16 vCPUs (AMD EPYC).", "Together these used 19 vCPU-minutes."]}}